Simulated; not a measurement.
{"formula": "K3Sb", "space_group": "Fm-3m", "property": "self-trapping of a carrier as a small polaron", "of": {"carrier": "hole"}, "method": {"name": "r²SCAN+rVV10 supercell at one k-point, searched from several distortions in PBEsol, with the carrier's self-interaction avoided by taking its energy from an orbital of the distorted, neutral cell and its forces from a run with a twentieth of it", "program": "VASP 6.6.1, with our DFT code for the permittivities", "known_error": "In 34 cases in oxides and halides, of which only three were free holes, it agreed with measurement on whether a carrier traps itself."}, "notes": ["A starting distortion around a single atom was calculated for Sb and K.", "The values leave out spin–orbit coupling.", "The remaining notes are on the crystal's structure and ground state.", "The gap in r²SCAN+rVV10 is typically 20 to 30% too narrow, by our tests.", "With spin–orbit coupling a gap in r²SCAN+rVV10 is usually too narrow, so it needn't be nearer the real one than the gap without."], "caution": "Some of these results are doubtful; see the notes after them.", "values": {"trapping_energy_eV": 0.0}, "structure": {"cell": {"a": 8.382}, "sites": [["K", "4a", 0, 0, 0], ["K", "8c", 0.25, 0.25, 0.25], ["Sb", "4b", 0.5, 0.5, 0.5]], "relaxed_in": "r²SCAN+rVV10", "starting_structure": "a measured one from the Crystallography Open Database"}, "ground_state": {"method": "r²SCAN+rVV10", "program": "our DFT code", "energy_above_hull_meV_per_atom": 0, "magnetic_order": "none"}, "notes_on_the_results": {"notes": ["The supercell has 48 atoms, and its images lie 11.9 Å apart. In that cell, at one mean-value k-point, away from Γ, VASP relaxed three starting distortions with PBEsol, and then with r²SCAN+rVV10 the lowest that stayed localised. In r²SCAN+rVV10, at that k-point, the undistorted cell's highest filled orbital is 68% on Sb and 32% on K, counting only what lies within spheres about the atoms.", "No self-trapped hole was found. PBEsol kept the hole on a row of Sb atoms, 5.91 to 5.94 Å apart, that runs right through the supercell and its images, but in r²SCAN+rVV10 it spread too far to count as localised. So the trapping energy is given as 0. A large polaron, wider than the cell, isn't ruled out.", "Another form of this crystal is 1 meV per atom lower, so this one may be unstable to a distortion that this supercell can't hold."]}, "run_times": {"this_property": ["Our DFT code, r²SCAN single point, 2 runs (4 atoms): 6 s (4×4×4 k-mesh) and 6 s (7×7×7 k-mesh) on 4 vCPUs (AMD EPYC).", "Our DFT code, r²SCAN single point with band energies, 2 runs (4 atoms, 4×4×4 k-mesh): 5 s (bands at 2 k-points) and 7 s (bands at 32 k-points) on 4 vCPUs (AMD EPYC).", "Our DFT code, r²SCAN DFPT Γ-point phonons, permittivity and Born charges with their ground state (4 atoms, 6×6×6 k-mesh, further k-points of its own for the field's response): 28 s on 4 vCPUs (AMD EPYC).", "pydefect, finite-size charge corrections, 3 runs: 2 to 3 s each on 4 vCPUs (Intel Xeon), summing to 7 s."]}}